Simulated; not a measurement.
{"formula": "LiCuCO3", "space_group": "P2_1/c", "property": "point defect", "of": {"defect": "O vacancy", "site": ["O", "4e", 0.4417, 0.7386, 0.6177]}, "method": {"name": "DD-RSH-CAM supercell at one k-point, with the atoms held where r²SCAN left them after a search in PBEsol, and corrected for its size", "program": "VASP 6.6.1, with our DFT code for the band gap and the permittivities, and pydefect 0.10.1 for the correction", "known_error": "Seven anion vacancies' levels were 0.2 eV from measured ones on average."}, "notes": ["Only the nearest neighbours are listed, so longer bonds may be left out.", "The remaining notes are on the crystal's structure and ground state.", "r²SCAN binds monovalent Cu in oxides too weakly against divalent Cu and the metal, by about 0.1 eV for each Cu atom in our test against measurement. So it makes Cu₂O unstable against CuO and Cu, though the real one is stable.", "r²SCAN puts Cu's and Ag's filled d levels too high, so such a compound's gap is typically 0.8 to 1.5 eV too narrow, and can close."], "caution": "Some of these results are doubtful; see the notes after them.", "values": {"host_band_gap_eV": 5.53, "stable_charges": [1, 0], "further_charges_may_be_stable": true, "transition_levels": [{"charges": "+1/0", "above_valence_band_eV": 2.08, "below_conduction_band_eV": 3.45}]}, "structure": {"cell": {"a": 4.636, "b": 3.035, "c": 16.637, "beta": 95.21}, "sites": [["Li", "4e", 0.1754, 0.2492, 0.0609], ["Cu", "4e", 0.2976, 0.67, 0.7225], ["C", "4e", 0.2844, 0.17, 0.3831], ["O", "4e", 0.142, -0.0033, 0.3202], ["O", "4e", 0.1524, 0.2425, 0.445], ["O", "4e", 0.4417, 0.7386, 0.6177]], "relaxed_in": "r²SCAN", "starting_structure": "a calculated one from the Alexandria database"}, "ground_state": {"method": "r²SCAN", "program": "our DFT code", "energy_above_hull_meV_per_atom": 35, "magnetic_order": "none"}, "notes_on_the_results": {"notes": ["Charges from +2 to 0 were calculated, in a supercell of 144 atoms whose images lie 9.3 Å apart. There, at one mean-value k-point, away from Γ, VASP relaxed six defect structures with PBEsol, and then, with r²SCAN, the best at each charge that the defect held. A relaxation stops, often at its first step in the second functional, once it is predicted to gain under 4 meV more in the first or 8 meV in the second, and that gain is counted. One that runs out of steps may have up to 50 meV left. The size correction (after Kumagai and Oba) uses a static permittivity of 6.3 to 9.9 by axis. Of three sites it is on the one that is lowest at a charge of +2, by 0.08 and 0.77 eV in PBEsol. Its other charges were started only there, and on another site its levels may differ.", "VASP then ran DD-RSH-CAM on two of the defect's structures and on the perfect cell, with the atoms held. Those are the states that were stable in r²SCAN or might become so, and the hybrid hasn't tested any other charge. The valence-band top is the perfect cell's highest level, moved by r²SCAN's step from its k-point to the true top, and the gap of 5.5 eV is DD-RSH-CAM's by our DFT code. DD-RSH-CAM's share of exact exchange falls from 100% at short range to 29% at long range, which is the inverse of the crystal's electronic permittivity, and is half way between at 0.3 Å. In our tests DD-RSH-CAM gives Cu₂O its measured gap, but makes those of CuCl, CuBr and CuI 0.5 to 0.8 eV too wide.", "As the Fermi level rises through the gap, the defect's charge goes from +1 to 0. (+1/0) lies 2.08 eV above the valence-band top and 3.45 eV below the conduction-band bottom. No negative state was found to be stable in the gap.", "Counting from the valence-band top, the study from r²SCAN's energies, in HSE06's gap of 3.6 eV, has no level in the gap.", "At a charge of +1, with one unpaired electron and 66% of the atoms' spin on one Cu, one O atom nearby moves 1.4 Å, to lie between two empty sites, and then has 1 C at 1.27 Å. At a charge of 0, one O atom nearby moves 1.3 Å, to lie between two empty sites, and then has 1 C at 1.28 Å.", "At a charge of 0, DD-RSH-CAM leaves a force of 1.9 eV/Å, net of any in the perfect cell, on an atom, so that state might gain up to some tenths of an eV by relaxing.", "No run was made at a negative charge, since the search stops where PBEsol shows no level of the defect's own for more electrons, so such a state isn't ruled out.", "In the study in r²SCAN, the last hole at a charge of +1 is bound hardly more deeply, if at all, than one that traps itself in the perfect crystal, which gains 0.42 eV with its self-interaction avoided. So it may belong or pass to the host, and that charge may not be stable.", "The remaining notes are on the crystal's structure and ground state.", "Learned potentials relaxed some other structures of this formula and put them higher, and DFT didn't calculate them, so one may still be lower."]}, "run_times": {"this_property": ["Our DFT code, r²SCAN DFPT permittivity and Born charges with their ground state (24 atoms, 70 k-points, further k-points of its own for the field's response): 38 s on 16 vCPUs (Intel Xeon).", "Our DFT code, RPA@r²SCAN dielectric matrix at one q-point with its ground state (24 atoms, 4 k-points, 973 empty bands, 150 eV screening cutoff): 28 s on 16 vCPUs (Intel Xeon).", "Our DFT code, DD-RSH-CAM single point (24 atoms, 50 k-points): 2.5 min on 16 vCPUs (Intel Xeon).", "Our DFT code, DD-RSH-CAM's screened stand-in single point with band energies (24 atoms, 50 k-points, bands at 1 k-point): 3.1 min on 16 vCPUs (Intel Xeon).", "Our DFT code, r²SCAN single point (24 atoms, 40 k-points): 17 s on 4 vCPUs (Intel Xeon).", "Our DFT code, HSE06 single point with band energies (24 atoms, 50 k-points, bands at 1 k-point): 60 s on 16 vCPUs (AMD EPYC).", "Our DFT code, r²SCAN single point with band energies (24 atoms, 100 k-points, bands at 4 k-points): 6 s on 16 vCPUs (AMD EPYC).", "Our DFT code, r²SCAN DFPT Γ-point phonons, permittivity and Born charges with their ground state (24 atoms, 70 k-points, further k-points of its own for the field's response): 49 s on 16 vCPUs (AMD EPYC).", "pydefect, finite-size charge corrections, 7 runs: 2 to 4 s each on 4 vCPUs, summing to 19 s.", "Its runs, timed or not, include those on the perfect crystal, and the semilocal search for the defect's structures."]}}